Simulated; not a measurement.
{"formula": "Sc2VRh5B2", "space_group": "P4/mbm", "property": "a calculation that gave no result", "of": {"calculation": "a search for hops corrected by DFT", "settings": {"ion": "B", "by": "vacancy", "directions": 1}}, "method": {"name": "a search for hops corrected by DFT, for the crystal as relaxed in r²SCAN", "program": "UPET 0.3.1, and the DFT code"}, "notes": ["The remaining notes are on the crystal's structure and ground state.", "A non-collinear magnetic order, of which none was calculated, may be lower.", "r²SCAN can give a metal moments that are too large, or that the real one lacks, and can choose the wrong order."], "caution": "The crystal's structure or ground state is in some doubt; see the notes after the results.", "structure": {"cell": {"a": 9.313, "c": 3.055}, "sites": [["Sc", "4g", 0.1753, 0.6753, 0], ["V", "2a", 0, 0, 0], ["Rh", "2c", 0, 0.5, 0.5], ["Rh", "8j", 0.0712, 0.2185, 0.5], ["B", "4g", 0.377, 0.877, 0]], "relaxed_in": "r²SCAN", "starting_structure": "a calculated one from the Materials Cloud three-dimensional crystals database, as copied in the data set Massive Atomic Diversity"}, "ground_state": {"method": "r²SCAN", "program": "dft", "energy_above_hull_meV_per_atom": 39, "magnetic_order": "antiferromagnetic"}, "notes_on_the_results": {"notes": ["No barrier is given for B by vacancies, since a calculation of the supercell couldn't be completed. The search ran in the learned potential PET-OMat, in a supercell of 80 atoms that repeats every 9.3 Å, with the crystal's lattice held. The vacancy is neutral, since the crystal is a metal. Energies are counted from the vacancy's lowest form, and the potential's values, with the same correction for the cell's size, are in brackets. Those values and all of the potential's other figures below come from structures that the potential relaxed and DFT didn't. The hop calculated in r²SCAN is one of 3.05 Å along c, with its saddle at 1.88 eV (1.61). The potential's own energies, on structures that it relaxed and DFT didn't, give 1.61 eV. Taken as they stand, DFT's give a path along c at 1.88 eV, which includes −0.06 eV for the cell's size, from structures that the potential relaxed and DFT didn't. That figure comes from a run that broke down, so it is no result. In the supercell the potential has 1.67 eV for the saddle that limits its own easiest path, and on the same structures, with no atom moved, a second potential, MACE-MPA-0, has 2.05 eV.", "The remaining notes are on the crystal's structure and ground state.", "In its magnetic order, a distortion shifts atoms by up to 0.07 Å, which is averaged out in the structure that is given."]}, "run_times": {"this_calculation": ["The learned potential PET-OMat, relaxations and nudged elastic bands for a vacancy's hops, then single points of the smaller cell in MACE-MPA-0 (79 atoms, at least 5 paths, minima and saddles relaxed again with 319 atoms): 20 min on 16 vCPUs (AMD EPYC).", "The learned potential PET-OMat, finite-difference Hessian to precondition DFT's steps, 3 runs (79 atoms): 30 to 74 s each on 4 vCPUs, summing to 2.7 min.", "r²SCAN single point, 6 runs (79 atoms, 64 k-points, spin-polarised): 4.0 to 6.6 min each on 16 vCPUs (AMD EPYC), summing to 30 min.", "r²SCAN single point, with its SCF unconverged, 2 runs (79 atoms, 64 k-points, spin-polarised): 1.8 to 3.8 h each on 32 vCPUs (AMD EPYC).", "r²SCAN single point, out of memory (79 atoms, 64 k-points, spin-polarised): 2 s on 32 vCPUs (AMD EPYC).", "Together these used 192 vCPU-hours."]}}